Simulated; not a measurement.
{"material": "amorphous Si₇₅Al₁₃Y₁₂ oxynitride with 37% N", "family": "silicate glasses and oxynitrides", "design": {"base": "Si", "second": "Al", "second_percent": 13, "third": "Y", "third_percent": 12, "fourth": null, "fourth_percent": 0, "nitrogen": 37}, "nominal_atomic_percent": {"Al": 5.03, "N": 22.67, "O": 38.6, "Si": 29.04, "Y": 4.65}, "method": "One cell of this glass, which learned potentials quenched from the melt and DFT then relaxed. One cell's values scatter about the glass's. Springs kept the hot anions from pairing. So fast a quench leaves more disorder than a real glass has, and the composition may really crystallise or unmix. VASP then calculated the cells in r²SCAN+rVV10 at one k-point, without spin. A cell counts as relaxed if no force is over 0.15 eV/Å. A learned potential proposes how the ions follow a strain or a field, and directions in which it slides are pinned. That can leave one cell's modulus a fifth too high. The moduli are Voigt's averages, an upper bound. Neighbours are counted within 1.32 times the cation's usual distance to its three nearest anions, and their means are over the cations. The mean bond length averages each kind of bond's median. The formation energy is from the elements' crystals and molecules, whose runs had their own cutoff and k-meshes, with no correction. The electrons' responses are plain r²SCAN's. The spectrum is of independent electrons on a finer mesh, with the empty bands raised by HSE06's shift. Tauc's line is fitted where α is 30,000 to 200,000 per cm, and no gap is given where it ends well below the cells' lowest transitions. The index is at 633 nm, from ε∞ in a finite field, with that spectrum's dispersion.", "check_against_measurements": {"summary": "Against measurements on dense films and bulk glasses of oxides and oxynitrides, this method's mean error, and its root-mean-square error in a change, were: density 1% low and 5% (45 cases); Young's modulus 18% low and 21% (29 cases); index 1% high and 3% (34 cases); dielectric constant κ 3% low and 37% (76 cases); Tauc gap 13% low and 23% (31 cases, and 1 with no value). Over amorphous materials of all sorts, they were 1% high and 2% for 50 bond lengths, and 1% high and 13% for 53 coordination numbers. No formation energy or thermal conductivity was compared.", "properties": {"density": {"bar": "met", "least_change_taken_as_resolved": "12%"}, "Young's modulus": {"bar": "missed, with an error in a change of 21% (23% among films), against a bar of 11% and 64% for predicting no change", "least_change_taken_as_resolved": "26%"}, "refractive index": {"bar": "missed, with an error in a change of 4.1% among films, against a bar of 3.5% and 19% for predicting no change", "least_change_taken_as_resolved": "7%"}, "dielectric constant κ": {"bar": "missed, with an error in a change of 37% (45% among films), against a bar of 15% and 90% for predicting no change", "least_change_taken_as_resolved": "45%"}, "Tauc gap": {"bar": "missed, with an error in a change of 23%, against a bar of 9% and 39% for predicting no change", "least_change_taken_as_resolved": "26%"}, "mean bond length": {"bar": "missed, with an error in a change of 2.7% among films, against a bar of 2% and 22% for predicting no change", "least_change_taken_as_resolved": "4%"}, "mean coordination number": {"bar": "missed, with an error in a change of 13% (15% among films), against a bar of 10% and 69% for predicting no change", "least_change_taken_as_resolved": "17%"}}}, "atoms_in_the_cell": {"Al": 5, "N": 22, "O": 38, "Si": 28, "Y": 5}, "density_g_per_cm3": 3.154, "youngs_modulus_gpa": 138.281, "mean_coordination": 4.395, "mean_bond_length_angstrom": 1.844, "formation_energy_ev_per_atom": -2.371, "static_dielectric_constant": 7.733, "refractive_index": 1.78, "tauc_gap_ev": 5.325, "bulk_modulus_gpa": 92.382, "shear_modulus_gpa": 55.289, "electronic_dielectric_constant": 3.101, "hse06_gap_between_levels_at_gamma_ev": 4.707, "failures": [], "structure_from_the_learned_potential": {"cubic_cell_side_angstrom": 10.663, "positions_angstrom": {"Al": [[2.251, 1.608, 0.706], [7.158, 2.08, 0.6], [2.143, 2.463, 3.676], [5.335, 9.356, 4.77], [6.928, 0.811, 4.543]], "N": [[8.486, 1.465, 3.994], [9.945, 2.751, 6.079], [7.488, 0.494, 1.438], [9.823, 1.32, 8.633], [3.419, 3.435, 7.89], [8.378, 9.659, 9.639], [5.109, 4.315, 5.947], [1.869, 6.087, 0.63], [5.905, 7.336, 9.542], [4.239, 6.259, 7.727], [2.506, 5.258, 5.757], [1.983, 4.206, 2.871], [7.409, 8.086, 1.307], [4.122, 8.279, 3.918], [8.61, 3.827, 7.803], [9.986, 10.359, 5.359], [4.658, 7.295, 1.383], [0.69, 1.354, 4.062], [6.281, 4.872, 8.386], [2.279, 3.393, 0.129], [2.003, 1.386, 9.034], [6.687, 6.903, 6.421]], "O": [[0.477, 9.851, 9.506], [4.693, 9.459, 6.406], [9.287, 5.64, 5.874], [2.683, 7.906, 9.987], [2.427, 8.528, 1.82], [5.648, 3.295, 3.33], [8.962, 8.231, 6.428], [7.416, 1.793, 9.549], [8.789, 8.146, 3.749], [6.465, 6.875, 3.43], [1.778, 6.844, 3.707], [7.197, 9.695, 5.109], [6.162, 1.973, 5.651], [4.561, 5.075, 10.485], [10.533, 7.511, 10.043], [0.653, 3.556, 8.482], [7.581, 4.039, 5.055], [7.346, 0.265, 7.536], [0.507, 1.205, 0.5], [3.029, 1.717, 2.305], [8.571, 6.466, 8.264], [2.171, 10.492, 6.008], [8.253, 4.993, 10.382], [3.055, 9.669, 8.349], [4.074, 5.631, 3.385], [5.464, 0.131, 3.782], [5.456, 2.32, 0.739], [9.579, 9.524, 1.089], [2.454, 7.923, 6.467], [3.063, 2.738, 5.118], [3.298, 0.224, 0.178], [8.36, 3.1, 1.409], [4.778, 0.855, 8.711], [8.575, 5.791, 2.25], [1.554, 6.247, 8.309], [5.903, 9.586, 0.175], [10.503, 4.394, 1.086], [1.399, 9.367, 3.875]], "Si": [[8.257, 0.57, 8.809], [9.948, 9.027, 10.219], [10.014, 2.827, 7.831], [6.074, 3.433, 4.844], [8.362, 6.745, 6.661], [7.943, 5.059, 8.803], [0.499, 0.794, 9.537], [1.38, 6.893, 9.792], [9.82, 1.453, 4.961], [3.368, 0.339, 9.194], [8.788, 9.137, 5.091], [7.904, 7.226, 2.687], [2.663, 6.413, 7.078], [7.743, 9.682, 0.68], [3.014, 7.39, 0.828], [4.895, 7.024, 3.071], [2.185, 3.124, 8.986], [8.824, 4.08, 6.066], [3.08, 9.381, 6.783], [5.642, 5.656, 6.884], [5.922, 7.937, 0.41], [2.461, 8.287, 3.421], [0.98, 10.511, 4.889], [3.419, 3.835, 6.252], [2.494, 5.434, 4.02], [1.453, 4.528, 1.193], [8.911, 4.619, 1.155], [5.103, 5.88, 9.235]], "Y": [[6.424, 8.85, 7.917], [9.547, 1.04, 2.106], [4.349, 3.916, 1.631], [4.999, 0.407, 1.666], [5.813, 2.472, 7.887]]}}, "structure_relaxed_by_dft": {"cubic_cell_side_angstrom": 10.631, "positions_angstrom": {"Al": [[2.251, 1.57, 0.715], [7.119, 2.081, 0.603], [2.152, 2.439, 3.664], [5.391, 9.247, 4.777], [6.901, 0.799, 4.511]], "N": [[8.451, 1.489, 3.962], [9.932, 2.784, 6.047], [7.453, 0.487, 1.434], [9.829, 1.317, 8.564], [3.459, 3.369, 7.863], [8.361, 9.661, 9.597], [5.102, 4.323, 5.899], [1.856, 6.05, 0.631], [5.857, 7.308, 9.517], [4.2, 6.233, 7.687], [2.478, 5.216, 5.746], [1.953, 4.17, 2.857], [7.37, 8.086, 1.322], [4.119, 8.198, 3.949], [8.612, 3.842, 7.801], [9.952, 10.37, 5.371], [4.644, 7.25, 1.394], [0.689, 1.362, 4.042], [6.26, 4.87, 8.334], [2.284, 3.351, 0.126], [2.036, 1.346, 8.97], [6.631, 6.946, 6.345]], "O": [[0.491, 9.795, 9.44], [4.634, 9.466, 6.348], [9.228, 5.679, 5.88], [2.659, 7.883, 9.978], [2.418, 8.493, 1.848], [5.664, 3.265, 3.285], [9.021, 8.219, 6.407], [7.432, 1.813, 9.534], [8.78, 8.14, 3.739], [6.458, 6.823, 3.411], [1.748, 6.806, 3.705], [7.206, 9.684, 5.096], [6.128, 1.961, 5.614], [4.538, 5.048, 10.442], [10.488, 7.468, 10.015], [0.697, 3.537, 8.453], [7.569, 4.028, 5.046], [7.297, 0.343, 7.517], [0.515, 1.178, 0.472], [3.036, 1.685, 2.301], [8.513, 6.484, 8.253], [2.111, 10.509, 6.082], [8.186, 5.002, 10.368], [3.14, 9.566, 8.338], [4.042, 5.576, 3.377], [5.455, 0.064, 3.759], [5.408, 2.287, 0.688], [9.558, 9.492, 1.067], [2.397, 7.901, 6.435], [3.089, 2.72, 5.088], [3.303, 0.196, 0.175], [8.307, 3.104, 1.424], [4.845, 0.714, 8.671], [8.587, 5.787, 2.246], [1.531, 6.222, 8.285], [5.872, 9.546, 0.09], [10.464, 4.338, 1.033], [1.45, 9.35, 3.939]], "Si": [[8.264, 0.595, 8.769], [9.916, 8.987, 10.156], [10.012, 2.843, 7.791], [6.069, 3.427, 4.811], [8.288, 6.806, 6.66], [7.91, 5.074, 8.778], [0.521, 0.772, 9.475], [1.368, 6.858, 9.771], [9.777, 1.478, 4.937], [3.382, 0.303, 9.169], [8.785, 9.126, 5.1], [7.901, 7.215, 2.692], [2.63, 6.386, 7.046], [7.759, 9.657, 0.675], [2.998, 7.354, 0.847], [4.882, 6.964, 3.079], [2.217, 3.093, 8.96], [8.81, 4.115, 6.057], [3.039, 9.353, 6.747], [5.627, 5.687, 6.826], [5.902, 7.891, 0.416], [2.464, 8.242, 3.453], [0.964, 10.508, 4.906], [3.437, 3.813, 6.23], [2.459, 5.39, 4.01], [1.443, 4.49, 1.179], [8.878, 4.609, 1.149], [5.072, 5.857, 9.187]], "Y": [[6.026, 9.169, 8.198], [9.511, 1.073, 2.085], [4.336, 3.887, 1.611], [4.987, 0.376, 1.675], [5.832, 2.457, 7.841]]}}, "run_times": ["melt and quench on the learned potential PET-MAD-S 1.6 (with VASP's single points, to correct its pressure), 6 runs (98 to 103 atoms): 6,643 to 6,990 s each on 4 vCPUs (AMD EPYC).", "r²SCAN+rVV10 relaxation in VASP, 6 runs (98 to 103 atoms): 329 to 1,025 s each on 16 vCPUs (AMD EPYC, Intel Xeon).", "r²SCAN response to a field in VASP, 4 runs (98 to 101 atoms): 1,239 to 1,815 s each on 16 vCPUs (AMD EPYC).", "r²SCAN+rVV10 force constants in VASP, 4 runs (98 to 101 atoms): 374 to 586 s each on 16 vCPUs (AMD EPYC, Intel Xeon).", "r²SCAN+rVV10 elastic constants in VASP, 6 runs (98 to 103 atoms): 497 to 1,082 s each on 16 vCPUs (AMD EPYC, Intel Xeon).", "HSE06 levels in VASP, 4 runs (98 to 101 atoms): 97 to 297 s each on 16 vCPUs (AMD EPYC, Intel Xeon).", "r²SCAN optical spectrum in VASP, 4 runs (98 to 101 atoms): 506 to 737 s each on 16 vCPUs (AMD EPYC)."]}